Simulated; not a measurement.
{"formula": "TmAu", "space_group": "Pm-3m", "property": "relaxed structure and ground state", "method": {"name": "LDA", "program": "our DFT code", "in_general": "The crystal is relaxed with density functional theory in our DFT code, a plane-wave PAW code, using LDA, the local density approximation, with spin. DFT starts from a learned potential's guess (PET-MAD or PET-OMat) where that lies near the starting structure, and from the starting structure too where the guess goes far. A few collinear magnetic orders are tried wherever a moment survives, and the relaxation keeps the starting symmetry unless such an order lowers it. All this is at 0 K, for perfectly ordered crystals, without zero-point energy, spin–orbit coupling, a Hubbard U or long-range dispersion forces.", "caveats": ["Holding 4f in the core can leave false steps in formation energy against La and Lu, which keep it in the valence. We haven't measured them in LDA. A frozen 4f shell overstates the lanthanides' contraction. In our r²SCAN tests against measured cells, insulators' volumes were typically 2% too large with Pr or Nd and 1 to 2% too small with Dy to Tm, against 0.5% too large with Y, La or Lu.", "Its PAW files were made for PBE, and in tests two programs' LDA formation energies typically differed by 0.01 eV per atom, and by 0.02 in oxides.", "Our PAW files hold the 4f electrons of Tm in the core, as those of a trivalent ion, so its 4f moments and levels are left out unless a method treats that shell by name."]}, "notes": ["Tm is calculated as trivalent, with its 4f electrons held in the core, so their moment and levels are left out. Its PAW file is pslibrary's, regenerated by Quantum ESPRESSO 7.5's atomic code with an added f projector that was set by agreement with VASP.", "Holding 4f in the core can leave false steps in formation energy against La and Lu, which keep it in the valence. We haven't measured them in LDA. A frozen 4f shell overstates the lanthanides' contraction. In our r²SCAN tests against measured cells, insulators' volumes were typically 2% too large with Pr or Nd and 1 to 2% too small with Dy to Tm, against 0.5% too large with Y, La or Lu."], "values": {"volume_Å3_per_atom": 20.62, "density_g_per_cm3": 14.73, "formation_energy_eV_per_atom": -0.932, "band_gap_eV": 0.0, "magnetic_order_without_4f_moments": "none"}, "structure": {"cell": {"a": 3.455}, "sites": [["Tm", "1a", 0, 0, 0], ["Au", "1b", 0.5, 0.5, 0.5]], "relaxed_in": "LDA", "starting_structure": "a measured one from the Crystallography Open Database", "before_relaxation": {"space_group": "Pm-3m", "cell": {"a": 3.52}, "sites": [["Tm", "1a", 0, 0, 0], ["Au", "1b", 0.5, 0.5, 0.5]]}}, "measured": ["Measured at an unlisted temperature: a = 3.520 Å (McMasters et al., Journal of the Less Common Metals, 1971; COD 1510316). The relaxed volume is 5.4% smaller."], "notes_on_the_results": {"notes": ["Relaxed TmAu: space group Pm-3m, 2 atoms in the primitive cell, 20.62 Å³ per atom, 14.73 g/cm³", "Neighbours: Tm has 8 Au at 2.99 Å and 6 Tm at 3.46 Å. Au has 8 Tm at 2.99 Å and 6 Au at 3.46 Å.", "Formation energy: −0.932 eV per atom, from hcp Tm (space group P6_3/mmc) and fcc Au (space group Fm-3m).", "Magnetism: no moments. No lower state came from starting with parallel spins. Tm's 4f moment is left out, since its 4f electrons are held in the core.", "Band gap (LDA): none, so it is a metal. The density of states at the Fermi level, averaged over about 0.1 eV, is 0.50 per eV per atom."]}, "run_times": {"this_calculation": ["Our DFT code, LDA single point, 4 runs (2 atoms): from 2 s (256 k-points, spin-polarised) to 5 s (1,372 k-points, spin-polarised, light settings) on 4 vCPUs (Intel Xeon), summing to 12 s.", "Our DFT code, LDA relaxation, 2 runs (2 atoms): 12 s (5,324 k-points, 4 steps) and 17 s (2,000 k-points, 7 steps) on 4 vCPUs (Intel Xeon).", "Our DFT code, LDA single point with band energies (2 atoms, 11×11×11 k-mesh, bands at 190 k-points): 2 s on 4 vCPUs (Intel Xeon).", "Together these used 2.9 vCPU-minutes."]}}